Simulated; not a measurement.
{"film": "organosilicate glass (SiCOH) with one methyl group to three Si", "guest": "Zn", "charge": "0", "method": "Plane-wave PAW DFT in our DFT code, at Γ, in fixed periodic cells with one added atom of the guest. Many starts were proposed by a learned potential, and r²SCAN found every structure here, with a cutoff of 330 eV, coarse grids and a held total spin. Energies are single points at those structures, with a free spin and the program's search for lower electronic states, in r²SCAN, r²SCAN+rVV10 and PBEsol at 570 eV, and in HSE06 and DD-PBE0 at 510 eV. (The cutoffs are smooth, and the program's warnings quote their upper ends, 10% higher.) Another method may prefer another site, spin or path than r²SCAN's. DD-PBE0 is PBE0 with 1/ε∞ of exact exchange, here 0.48. A full shell with a wide gap was tested for a magnetic state only in r²SCAN. There is no spin–orbit coupling, and no thermal or zero-point term. A cell's highest filled and lowest empty Kohn–Sham levels are given where they lie at the guest, shifted for its images, which can put them outside the gap.", "cells": "The film is modelled by 5 periodic cells, with no surface, which were chosen from 12 for a low energy and a wide gap. Each was built from chosen groups, with no dangling bond, by Wooten, Winer and Weaire's bond switching on our own rough springs, at a chosen 1.72 g/cm³, so its chemistry is assumed, and a deposited film has more defects. The learned potential PET-MAD-S 1.6 then relaxed each, with or without a brief anneal, and kept whichever of 60 or more local disturbances lowered it, and r²SCAN+rVV10 relaxed it to zero stress. This record uses 3 of them.", "check_against_measurements": "This film and charge haven't been checked. In the method's main check, which it missed, singly charged ions' barriers in SiO₂ and As₂Se₃ were about a quarter too low. Six looser comparisons were from 56% too low to 31% too high, and four disputed or doubtful measurements were missed by factors of 2 to 9.", "known_errors": "Cells' barriers scatter by a median 21% of their mean. A missed chain leaves a barrier too high, and a missed site too low. Searched twice as hard from another seed, 11 barriers under 2.8 eV moved by a mean of 7% (37% at worst). Higher ones are usually too high: 11 moved by a mean of 12% (39% at worst), mostly downwards. The RPA, at r²SCAN's structures, differed from 113 full shells' barriers by a mean of 4%, and VASP's r²SCAN from 14 barriers by 1%. In cells four times as large, 9 barriers at charge +1 moved by a mean of 1.4%, and 3 other saddles weren't found again. Real films have rarer and deeper traps, and other defects, than a few small cells do.", "film_alone": {"atoms_in_a_cell": {"Si": 30, "C": 10, "O": 55, "H": 30}, "density_g_per_cm3": 1.79, "r²SCAN_permittivity_at_Γ_as_a_median_of_three_cells": {"static": 3.27, "optical": 2.07}, "gap_at_Γ_eV": {"r²SCAN": 6.36, "r²SCAN+rVV10": 6.22, "PBEsol": 5.68, "HSE06": 7.25, "DD-PBE0": 10.12}}, "definitions": "A cell's barrier is the highest top on the lowest chain of hops found that takes the guest from its lowest site to a site at least 10 Å away, and counts from the lowest site. The search, in r²SCAN, pulled the guest from the low sites in many directions, ran elastic bands between some of them, converged the saddles that mattered, and relaxed to both sides of each. The other methods were run only at the first site and r²SCAN's one or two highest tops, so they can miss their own highest. It's that atom's own barrier, with no field and no other defect. The charge is the whole cell's, and the barrier has no correction for its images. The film's strain energy is that of its atoms as they stand, with the guest taken away, over the untouched film. Its lasting change compares the last site with the first, each emptied and relaxed. Two of the film's atoms count as bonded up to 0.33 Å over their covalent radii's sum, unless both are Si, Ge, B or P and they share two or more N, O or C neighbours. A bond is listed as broken or made only if their distance also changes by over 0.5 Å, and a metal's contacts with metals, Si or Ge aren't listed.", "this_charge's_mean_energy_over_the_stablest_at_mid-gap_eV": {"r²SCAN": 0.0, "HSE06": 0.0}, "mean_barrier_eV": {"r²SCAN": 0.61, "r²SCAN+rVV10": 0.57, "PBEsol": 0.52, "HSE06": 0.73, "DD-PBE0": 0.74}, "methods_spread_percent_of_r²SCAN's": 36, "methods_agree_on_the_cells'_order": true, "rates": {"about": "log₁₀ of the rate a second of such a move, from each method's mean barrier, with an assumed prefactor of 10¹³ a second, no field, and the film and the charge unchanged. An error of 0.2 eV is 1.5 powers of ten at 400 °C.", "100 °C": {"r²SCAN": 4.8, "r²SCAN+rVV10": 5.3, "PBEsol": 6.0, "HSE06": 3.1, "DD-PBE0": 3.0, "r²SCAN's_slowest_and_fastest_cells": [1.6, 8.7]}, "400 °C": {"r²SCAN": 8.4, "r²SCAN+rVV10": 8.7, "PBEsol": 9.1, "HSE06": 7.5, "DD-PBE0": 7.5, "r²SCAN's_slowest_and_fastest_cells": [6.7, 10.6]}}, "by_cell": {"cell 1": {"search": "210 pulls and 9 bands met 43 sites and 13 converged saddles, in 7,518 force calls, of which the last 3,784 gained little or nothing.", "barrier_eV": {"r²SCAN": 0.66, "r²SCAN+rVV10": 0.6, "PBEsol": 0.54, "HSE06": 0.82, "DD-PBE0": 0.84}, "r²SCAN": {"lowest_site": {"film's_bonds_changed": "none", "neighbours_Å": "none (the nearest is H at 2.90)", "guest's_Bader_charge_e": 0.07, "cell's_moment_μB": 0, "highest_filled_level": {"over_the_film's_valence_edge_eV": 1.91, "share_on_the_guest": 0.79}, "film's_strain_energy_eV": 0.01, "atoms_within_3.6_Å_of_the_guest_xyz": "H 1.89 -1.92 1.08; H 2.71 1.66 -0.29; O -2.22 2.27 -0.78; O -0.08 -2.67 -1.98; H -0.64 2.73 1.84; H 0.26 -2.40 2.63; O -3.31 -0.03 -1.42"}, "highest_top": {"distance_from_the_lowest_site_Å": 5.3, "film's_bonds_changed_since_then": "none", "neighbours_Å": "none (the nearest is H at 2.56)", "guest's_Bader_charge_e": 0.11, "cell's_moment_μB": 0, "highest_filled_level": {"over_the_film's_valence_edge_eV": 2.77, "share_on_the_guest": 0.66}, "film's_strain_energy_eV": 0.27, "atoms_within_3.6_Å_of_the_guest_xyz": "H 0.10 -0.78 2.44; H -1.54 -1.13 1.88; H 0.42 2.76 0.38; O -2.24 0.31 -1.72; O 1.43 -1.11 -2.21; O 2.85 0.54 -0.71; C -0.77 -1.41 2.61; H 1.68 2.29 1.53; C 1.48 2.82 0.59; H -0.51 2.29 2.38; O -2.54 -2.11 -0.55; O -0.78 2.45 -2.21; Si 2.51 2.15 -0.78; H -0.48 -2.44 2.41; H -1.23 -2.10 -2.50; Si 2.92 -0.60 -1.86; Si -3.27 -0.81 -1.17"}, "hops": [{"top_eV": 0.66, "neighbours_at_the_top_Å": "none (the nearest is H at 2.56)", "next_site_eV": 0.22, "neighbours_there_Å": "none (the nearest is H at 2.64)", "guest_moves_Å": 7.2, "film's_largest_move_Å": 0.7, "lesser_sites_passed": 2}, {"top_eV": 0.3, "neighbours_at_the_top_Å": "none (the nearest is H at 2.64)", "next_site_eV": 0.22, "neighbours_there_Å": "none (the nearest is H at 2.66)", "guest_moves_Å": 0.0, "film's_largest_move_Å": 1.8}, {"top_eV": 0.54, "neighbours_at_the_top_Å": "none (the nearest is H at 2.65)", "next_site_eV": 0.09, "neighbours_there_Å": "none (the nearest is H at 2.66)", "guest_moves_Å": 7.1, "film's_largest_move_Å": 0.8}], "film's_bonds_changed_at_the_end": "none", "lasting_change_in_the_film_eV": 0.0}}, "cell 2": {"search": "127 pulls and 16 bands met 35 sites and 12 converged saddles, in 4,088 force calls, of which the last 3,634 gained little or nothing.", "barrier_eV": {"r²SCAN": 0.32, "r²SCAN+rVV10": 0.33, "PBEsol": 0.27, "HSE06": 0.32, "DD-PBE0": 0.32}, "r²SCAN": {"lowest_site": {"film's_bonds_changed": "none", "neighbours_Å": "none (the nearest is H at 2.81)", "guest's_Bader_charge_e": 0.08, "cell's_moment_μB": 0, "highest_filled_level": {"over_the_film's_valence_edge_eV": 1.81, "share_on_the_guest": 0.78}, "film's_strain_energy_eV": 0.01, "atoms_within_3.6_Å_of_the_guest_xyz": "H -0.68 2.01 -1.84; H 1.35 -1.06 2.64; H 2.70 -0.26 1.82; H -0.17 3.23 0.59; O 0.29 -2.92 -1.57; O -2.66 -1.22 1.87; H 2.14 -0.62 -2.78"}, "highest_top": {"distance_from_the_lowest_site_Å": 7.8, "film's_bonds_changed_since_then": "none", "neighbours_Å": "none (the nearest is H at 2.58)", "guest's_Bader_charge_e": 0.08, "cell's_moment_μB": 0, "highest_filled_level": {"over_the_film's_valence_edge_eV": 2.24, "share_on_the_guest": 0.75}, "film's_strain_energy_eV": 0.17, "atoms_within_3.6_Å_of_the_guest_xyz": "H -1.29 0.68 2.13; O 1.15 -1.18 -2.32; H -1.20 2.35 1.58; H 2.30 1.58 -1.40; O 1.05 -3.06 -0.47; C -1.47 1.71 2.42; H -3.19 0.97 -0.68; O -1.14 1.93 -2.80"}, "hops": [{"top_eV": 0.31, "neighbours_at_the_top_Å": "none (the nearest is H at 2.50)", "next_site_eV": 0.03, "neighbours_there_Å": "none (the nearest is H at 2.78)", "guest_moves_Å": 5.7, "film's_largest_move_Å": 0.3}, {"top_eV": 0.21, "neighbours_at_the_top_Å": "none (the nearest is H at 2.57)", "next_site_eV": 0.08, "neighbours_there_Å": "none (the nearest is H at 2.90)", "guest_moves_Å": 4.7, "film's_largest_move_Å": 0.5}, {"top_eV": 0.32, "neighbours_at_the_top_Å": "none (the nearest is H at 2.58)", "next_site_eV": 0.16, "neighbours_there_Å": "none (the nearest is H at 2.80)", "guest_moves_Å": 3.9, "film's_largest_move_Å": 0.9}, {"top_eV": 0.2, "neighbours_at_the_top_Å": "none (the nearest is H at 2.62)", "next_site_eV": 0.0, "neighbours_there_Å": "none (the nearest is H at 2.81)", "guest_moves_Å": 3.3, "film's_largest_move_Å": 0.8}], "film's_bonds_changed_at_the_end": "none", "lasting_change_in_the_film_eV": 0.0}}, "cell 3": {"search": "108 pulls and 9 bands met 33 sites and 10 converged saddles, in 4,615 force calls, of which the last 3,679 gained little or nothing.", "barrier_eV": {"r²SCAN": 0.85, "r²SCAN+rVV10": 0.79, "PBEsol": 0.74, "HSE06": 1.05, "DD-PBE0": 1.06}, "r²SCAN": {"lowest_site": {"film's_bonds_changed": "none", "neighbours_Å": "none (the nearest is H at 3.33)", "guest's_Bader_charge_e": 0.06, "cell's_moment_μB": 0, "highest_filled_level": {"over_the_film's_valence_edge_eV": 1.96, "share_on_the_guest": 0.85}, "film's_strain_energy_eV": 0.0, "atoms_within_3.6_Å_of_the_guest_xyz": "H -0.53 1.97 -2.64; O 3.42 -0.76 -0.58; O -2.07 1.72 2.37"}, "highest_top": {"distance_from_the_lowest_site_Å": 10.0, "film's_bonds_changed_since_then": "none", "neighbours_Å": "none (the nearest is O at 2.63)", "guest's_Bader_charge_e": 0.13, "cell's_moment_μB": 0, "highest_filled_level": {"over_the_film's_valence_edge_eV": 3.05, "share_on_the_guest": 0.68}, "film's_strain_energy_eV": 0.27, "atoms_within_3.6_Å_of_the_guest_xyz": "O -1.37 -0.98 2.02; O 0.31 -2.04 -1.86; H 1.20 2.34 1.04; H 1.18 1.14 2.31; O 1.45 0.27 -2.50; O 1.56 2.49 -1.06; C 0.98 2.19 2.09; H 2.37 -2.12 -0.18; O -1.87 1.60 2.02; O -1.05 2.64 -1.57; Si -2.54 0.14 2.12; Si 2.43 1.37 -1.84; O 0.04 -3.07 1.41; Si 0.89 -1.13 -3.07"}, "hops": [{"top_eV": 0.84, "neighbours_at_the_top_Å": "none (the nearest is O at 2.60)", "next_site_eV": 0.33, "neighbours_there_Å": "none (the nearest is H at 2.73)", "guest_moves_Å": 7.8, "film's_largest_move_Å": 0.6, "lesser_sites_passed": 1}, {"top_eV": 0.85, "neighbours_at_the_top_Å": "none (the nearest is O at 2.63)", "next_site_eV": 0.71, "neighbours_there_Å": "none (the nearest is H at 2.64)", "guest_moves_Å": 5.5, "film's_largest_move_Å": 1.6}], "film's_bonds_changed_at_the_end": "none", "lasting_change_in_the_film_eV": 0.0}}}, "run_times": ["further relaxations at one charge, in r²SCAN at the searches' cutoff, in our DFT code, 3 runs (126 atoms): 780 to 1,399 s each on 8 vCPUs (AMD EPYC, Intel Xeon).", "a stretch of the search for hops, in r²SCAN at the searches' cutoff, in our DFT code, 5 runs (126 atoms): 1,647 to 7,737 s each on 16 vCPUs (AMD EPYC, AMD EPYC 9755, AMD EPYC 9R45, Intel Xeon, Intel Xeon 6975P-C).", "single points in r²SCAN, with the search for lower states, in our DFT code, 7 runs (125 to 126 atoms): 157 to 437 s each on 8 vCPUs (Intel Xeon).", "single points in r²SCAN, then r²SCAN+rVV10, then PBEsol, with the search for lower states, in our DFT code, 9 runs (126 atoms): 56 to 184 s each on 8 vCPUs (AMD EPYC, AMD EPYC 9755, Intel Xeon).", "single points in HSE06, then DD-PBE0, with the search for lower states, in our DFT code, 6 runs (126 atoms): 146 to 415 s each on 16 vCPUs (AMD EPYC, Intel Xeon, Intel Xeon 6975P-C).", "relaxations of the film with the guest taken out, in r²SCAN at the searches' cutoff, in our DFT code, 3 runs (125 atoms): 123 to 309 s each on 4 vCPUs (Intel Xeon).", "single points in HSE06, then DD-PBE0, with the search for lower states, in our DFT code, 3 runs (126 atoms): 17 to 20 s each on one H100."]}